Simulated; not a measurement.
{"material": "amorphous Zr₆₀Ta₂₃Ge₁₇ oxide", "nominal_atomic_percent": {"Ge": 5.46, "O": 67.9, "Ta": 7.38, "Zr": 19.26}, "how_its_cells_were_made": "The learned potential PET-MAD-S 1.6 cooled 6 melts of about 99 atoms (starting temperature 3300 to 4200 K) at 73 to 260 K/ps, with its pressure corrected to DFT's, to 45% of their starting temperature, and then to 300 K in a few ps. VASP, in r²SCAN+rVV10 without spin, then relaxed each glass's atoms and volume at 0 K. Springs kept the hot anions from pairing. So fast a quench leaves more disorder than a real glass has, and the composition may really crystallise or unmix.", "cell": "Number 3 of 6. One cell's values scatter about the glass's.", "atoms_in_the_cell": {"Ge": 5, "O": 68, "Ta": 8, "Zr": 19}, "structure": {"method": "A learned potential's quench, last relaxed in r²SCAN+rVV10 by our DFT code.", "cubic_cell_side_angstrom": 10.813, "positions_angstrom": {"Ge": [[2.84, 0.15, 9.91], [4.27, 8.99, 7.7], [5.19, 3.57, 9.04], [1.6, 8.3, 2.77], [2.34, 0.95, 1.99]], "O": [[3.56, 7.18, 9.98], [7.92, 2.27, 0.1], [10.05, 3.7, 1.48], [10.28, 10.0, 7.27], [0.11, 3.1, 9.97], [2.02, 8.56, 4.44], [2.31, 4.35, 10.06], [0.24, 7.17, 2.8], [2.96, 1.68, 9.16], [6.94, 10.42, 2.62], [2.99, 7.61, 2.04], [1.07, 10.6, 9.98], [0.89, 3.43, 3.54], [6.14, 4.37, 6.03], [5.06, 7.51, 7.28], [0.57, 8.05, 10.63], [6.94, 1.95, 5.9], [0.22, 5.69, 8.47], [2.71, 6.11, 7.63], [2.92, 8.95, 6.54], [9.04, 8.2, 4.24], [5.34, 0.57, 4.61], [9.46, 2.77, 5.54], [1.02, 5.85, 4.9], [7.07, 10.55, 7.91], [1.77, 3.81, 6.35], [6.5, 2.61, 8.39], [9.07, 8.94, 1.32], [5.39, 1.98, 2.27], [9.06, 0.97, 2.13], [9.0, 1.88, 7.81], [9.07, 4.55, 3.81], [2.84, 0.43, 3.53], [3.7, 3.01, 4.67], [3.94, 3.7, 7.81], [4.99, 3.15, 10.66], [0.69, 1.51, 1.55], [9.24, 8.23, 9.26], [5.58, 4.36, 3.31], [9.31, 10.62, 10.03], [6.75, 0.11, 0.03], [0.99, 9.78, 2.07], [3.6, 5.97, 5.13], [8.64, 0.03, 5.72], [3.02, 4.92, 2.83], [7.02, 9.19, 5.18], [7.33, 4.6, 1.05], [8.05, 7.77, 7.11], [8.59, 6.55, 2.48], [0.89, 1.58, 7.4], [6.43, 6.56, 3.59], [1.24, 8.15, 8.22], [2.69, 2.7, 1.45], [8.94, 5.4, 6.26], [4.85, 10.3, 6.66], [4.85, 8.58, 3.78], [3.29, 0.11, 0.78], [7.6, 2.73, 3.15], [6.44, 8.09, 9.37], [8.95, 6.03, 10.45], [0.75, 5.58, 0.64], [5.62, 5.31, 8.95], [6.53, 8.03, 1.12], [8.42, 4.42, 8.6], [3.88, 9.73, 9.22], [4.89, 5.76, 1.31], [0.0, 0.99, 4.55], [10.47, 7.58, 6.17]], "Ta": [[10.25, 1.17, 6.33], [7.43, 4.95, 2.83], [1.05, 3.66, 0.69], [2.22, 4.24, 4.57], [6.64, 0.05, 6.03], [0.0, 9.27, 9.02], [7.06, 1.2, 1.72], [8.95, 8.89, 6.04]], "Zr": [[5.38, 6.79, 10.43], [5.62, 2.64, 4.48], [4.43, 3.78, 1.64], [10.03, 7.05, 1.0], [9.2, 6.29, 8.15], [7.96, 3.62, 6.77], [7.6, 9.09, 10.52], [1.89, 3.16, 8.26], [10.31, 10.66, 1.05], [4.31, 6.57, 3.18], [8.92, 3.99, 10.58], [7.23, 8.4, 3.08], [3.77, 9.9, 4.73], [9.86, 2.51, 3.45], [4.62, 5.6, 6.92], [7.73, 1.15, 9.15], [1.74, 7.28, 6.29], [1.75, 6.44, 9.66], [9.92, 6.3, 4.47]]}}, "density": {"method": "The volume that VASP's r²SCAN+rVV10 gave after the learned potential's quench.", "known_error": "It was 4% from the measured density (root mean square) in 45 oxide glasses and dense films.", "g_per_cm3": 6.08}, "thermal_conductivity": {"method": "Calculated by the harmonic theory of Allen and Feldman, in r²SCAN+rVV10 without spin, by our plane-wave PAW DFT code. That relaxed the cell's atoms again at its volume, to 0.003 eV/Å, and found its force constants by perturbation theory, at 500 eV and Γ. They were interpolated to 4×4×4 wavevectors, with the long-ranged forces of the Born charges. A mode's diffusivity sums its couplings to the others by the heat flux, and we gave that sum's delta function a Gaussian's standard deviation of 1.1 meV, which is four spacings of the lower half of the modes. The modes have Bose–Einstein statistics, and the structure is frozen at every temperature. Anharmonicity, the long free paths of sound waves, any electrons' heat and a film's interfaces are left out.", "known_error": "It usually reads low, and it failed its check on films. For about 55 bulk oxide glasses at room temperature, it gave a median 0.8 of the measured value, and 0.65 to 1.1 for eight in ten. About a quarter of those were measured as diffusivities, which we multiplied by our own heat capacities. For 19 oxide and nitride films the median was 0.8 too, but that range was 0.5 to 1.6, and it predicted the changes between one laboratory's films no better than assuming none. In–Zn and In–Ga–Zn oxides read 0.45 to 0.75, and no oxide of Hf or Zr could be checked. Other temperatures are nearly unchecked, and the cold values can be much lower still, as Si₃N₄'s was at 100 K.", "at_300_k_w_per_m_k": 0.889, "along_x_y_and_z_at_300_k_w_per_m_k": [0.837, 0.952, 0.878], "by_temperature_w_per_m_k": {"100 K": 0.442, "150 K": 0.613, "200 K": 0.736, "250 K": 0.825, "300 K": 0.889, "400 K": 0.97, "500 K": 1.02, "600 K": 1.04}}, "dielectric_response": {"method": "Perturbation theory in r²SCAN+rVV10 by our DFT code, on a shifted 2×2×2 mesh, with the ions' part from the harmonic modes at Γ. One soft mode can dominate that part in a cell.", "known_error": "These weren't themselves checked against measurements. In 356 oxide cells both constants were a median 2% above those of a method in VASP, whose static constant erred by about 25% against measured oxides. That one was 1.6 to 1.8 times too high for five of nine films with much La or Zr, and only 0.4 to 0.6 of the four highest measured constants, those of Nb₂O₅, SrTa₂O₆, LaLuO₃ and a bismuth borate.", "electronic_dielectric_constant": 4.41, "static_dielectric_constant": 23.2, "mean_born_charges_e": {"Ge": 3.84, "O": -2.41, "Ta": 5.73, "Zr": 5.21}}, "notes_on_the_results": {"remarks": ["1 of the 6 melts showed Bragg peaks at first, and ended amorphous only when cooled again, faster."]}, "run_times": ["r²SCAN+rVV10 relaxation, perturbation theory with a field and Allen–Feldman sums in our DFT code (100 atoms): 631 s on 16 vCPUs (AMD EPYC)."]}